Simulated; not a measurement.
{"material": "amorphous SiO₂/largely crystalline HfO₂ with an oxide layer of 75% Al and 25% Sn", "family": "dipole layers between amorphous silica and largely crystalline hafnia", "design": {"dopant": "Sn", "codopant": "Al", "share": 75}, "added_cations_1e14_per_cm2": {"Al": 5.44, "Sn": 1.81}, "method": "Learned potentials made this structure. NEP89 quenched the two films, and PET-MAD relaxed them, and then, with every mass set to 25 u, melted the middle of the stack at 5000 K, held it at 3200 K for 4.5 ps, cooled it to 1400 K in 9 ps and then to 100 K, and relaxed it. r²SCAN at 500 eV (PAW, Γ point, dipole correction) then relaxed it for up to 12 steps, towards 0.12 eV/Å. Atoms tagged 0 stayed where the potentials put them, and those tagged 2 moved as one body. The undoped stacks' and crystalline oxides' values were calculated beforehand in the DFT code, with the same PAW files. A threshold shift is the vacuum step of a blank, which is the same stack with a layer of HfO₂, less this stack's.", "check_against_measurements": "This method missed its check: for six elements, differences between mean shifts were 0.32 V off, where 0.25 was allowed and predicting no change gives 0.44. That supports a large change's direction, and not its size. The other quantities are unchecked. Measured with Al alone, in other stacks: +40 mV for each 10¹⁴/cm² (Suarez-Segovia et al., IEEE Electron Device Letters), and +0.12 V for 0.56 nm of its oxide (Zheng et al., IEEE Transactions on Electron Devices, 2022). No measured shift was compared for Sn.", "limits": "There is no silicon channel, gate metal or fixed charge, and the layer was put at the interface by hand. The potentials have no explicit long-range electrostatics. PET-MAD's energies favour large dipoles more than r²SCAN's do, so it probably exaggerates differences between layers. The slab's free faces can set its gap. The melt's height is fixed by an assumed volume for each oxide, which the added thickness mostly repeats.", "note": "This is one small glass. Its step scatters from glass to glass by 0.6 to 1.2 V, depending on the layer, so only the mean of many is a prediction. A state's shares are as the DFT code divides it among the atoms, and another division would give other shares.", "zero_of_the_shifts": "The blank only adds HfO₂ to HfO₂, which should shift nothing, yet its vacuum step lies 0.26 ± 0.05 V from that of the stack with no layer, for an unknown cause. So the zero of these shifts is unsure by about that much, and those from the blank were mostly more negative than the measured ones. This layer's mean shift is negative from the blank and positive from the stack with no layer, so the calculation doesn't show which way it moves a threshold.", "threshold_shift_of_all_cells_V": {"mean": -0.05, "standard_error": 0.076, "cells": 117, "mean_from_the_stack_with_no_layer": 0.253}, "r2SCAN": {"vacuum_step_hafnia_less_silica_eV": -3.51, "slab_gap_eV": 1.537, "highest_filled_state_shares": {"O": 0.96, "Si": 0.03, "Hf": 0.0, "Al": 0.01, "Sn": 0.0}, "lowest_empty_state_shares": {"O": 0.51, "Si": 0.01, "Hf": 0.02, "Al": 0.01, "Sn": 0.45}, "threshold_shift_V": 2.542, "largest_force_left_eV_per_angstrom": 0.503, "dopants": {"Al": {"effective_coordination_number": 3.89, "oxygen_bond_angstrom": 1.772, "share_of_its_oxygens_on_Si": 0.67, "share_of_its_oxygens_on_Hf": 0.29}, "Sn": {"effective_coordination_number": 3.95, "oxygen_bond_angstrom": 1.944, "share_of_its_oxygens_on_Si": 0.62, "share_of_its_oxygens_on_Hf": 0.25}}, "Si_O_Si_bridges": 37, "oxygens_on_one_Si": 22, "O_O_bonds": 0}, "structure_from_the_learned_potentials": {"cell_angstrom": [10.5, 10.5, 29.0], "elements": "O O O Si O O Si O O Si Si Si O O Si Si O Si O Si O Si Si Si O O Si O Si O O O Si Si O O Si O O Si O O Si O O O O O O O O O O Si O Si Si O O Si O O O O O O O O Si O O O O Hf Hf O O O O O O O O Hf Hf O O Hf O O O Hf O O O O Hf Hf O O O O Hf O Hf O O O Hf O Hf Hf O O O O O Hf Hf Hf O O O Hf Hf O O Hf O Hf O O O Hf O Hf O O O O Hf O Hf O Al O O O Sn Al O O O O O Al O Sn Al Al O O Al O O", "tags": "011011110011110001000010000011011101011110111101000011001110011110001010212112212221211212111111112222111222212212111221122122111222221121122211111111111111111111111", "positions_angstrom": [[9.99, 1.163, 5.474], [8.319, 4.266, 10.326], [4.2, 3.196, 14.23], [6.334, 0.602, 7.264], [9.991, 8.369, 9.46], [9.99, 4.511, 12.278], [9.288, 5.091, 16.094], [1.694, 1.386, 11.705], [8.33, 4.993, 7.967], [7.31, 4.896, 9.231], [1.186, 2.769, 8.858], [5.754, 7.568, 9.857], [7.227, 0.776, 11.186], [0.317, 3.179, 10.143], [10.016, 8.405, 7.855], [2.273, 7.023, 7.084], [2.165, 5.665, 6.186], [10.494, 8.404, 11.015], [5.89, 4.426, 8.55], [10.462, 2.546, 6.263], [2.137, 4.033, 8.256], [7.879, 7.685, 6.041], [2.494, 6.283, 14.423], [8.198, 4.75, 6.35], [9.816, 9.944, 7.354], [5.176, 10.099, 6.712], [4.969, 8.501, 6.934], [7.59, 0.715, 6.246], [5.14, 3.13, 12.875], [6.871, 6.406, 9.661], [8.616, 7.689, 7.478], [3.494, 6.2, 13.156], [1.746, 6.319, 10.019], [9.942, 4.445, 10.694], [2.608, 6.528, 8.609], [5.012, 4.506, 11.968], [9.007, 10.452, 6.029], [3.119, 7.504, 15.248], [2.675, 5.294, 10.866], [6.394, 10.386, 10.168], [2.314, 1.63, 9.06], [3.49, 7.952, 6.49], [8.057, 0.505, 15.595], [9.69, 7.631, 12.178], [4.784, 0.166, 9.977], [2.698, 4.962, 15.398], [8.546, 9.016, 5.277], [0.227, 5.681, 9.924], [6.987, 0.029, 8.629], [0.841, 7.789, 7.133], [8.214, 6.169, 5.507], [1.482, 3.083, 5.903], [6.512, 8.81, 10.556], [2.708, 3.39, 14.903], [6.249, 7.796, 6.196], [5.566, 3.624, 7.151], [3.99, 5.731, 11.722], [2.487, 2.371, 16.186], [9.69, 1.766, 12.747], [2.477, 4.132, 6.671], [10.492, 2.224, 7.846], [6.694, 2.812, 13.096], [4.497, 1.959, 11.986], [10.462, 9.992, 11.375], [4.661, 6.944, 10.876], [5.664, 2.043, 7.464], [4.088, 3.887, 6.523], [4.992, 8.235, 8.523], [0.447, 0.657, 12.4], [6.736, 4.058, 6.103], [1.513, 7.744, 10.809], [9.41, 3.754, 5.92], [3.668, 0.467, 21.709], [9.471, 0.58, 19.71], [2.256, 5.723, 22.194], [4.978, 6.73, 17.814], [2.563, 9.186, 20.03], [8.876, 2.225, 23.674], [8.878, 9.221, 23.675], [2.564, 5.762, 20.084], [1.14, 0.474, 21.909], [6.392, 3.975, 21.909], [0.819, 9.224, 23.721], [6.619, 5.683, 18.404], [10.172, 0.473, 23.301], [10.079, 8.208, 17.709], [5.202, 5.695, 20.012], [2.257, 9.223, 22.194], [8.324, 4.723, 17.446], [8.877, 5.725, 23.676], [0.33, 3.674, 18.202], [9.389, 3.982, 19.618], [7.832, 2.653, 19.785], [7.898, 0.43, 18.53], [7.874, 5.726, 20.019], [5.43, 0.587, 18.047], [3.909, 7.329, 19.637], [6.666, 2.13, 18.176], [8.92, 7.468, 21.716], [3.626, 9.221, 23.667], [8.92, 0.469, 21.718], [0.818, 2.224, 23.722], [1.287, 9.326, 18.297], [5.086, 9.047, 19.611], [1.387, 5.51, 18.188], [6.392, 0.476, 21.908], [3.667, 3.971, 21.711], [1.139, 3.973, 21.906], [4.92, 7.473, 23.296], [8.712, 6.48, 15.319], [7.508, 9.225, 22.202], [2.255, 2.225, 22.193], [7.69, 8.979, 20.05], [6.066, 2.224, 23.722], [5.684, 3.936, 18.093], [2.53, 7.441, 17.991], [10.307, 2.3, 20.246], [4.919, 0.473, 23.294], [10.172, 3.973, 23.3], [1.739, 2.231, 18.09], [2.63, 2.172, 19.976], [1.142, 7.473, 21.908], [6.393, 7.475, 21.911], [4.175, 3.92, 19.66], [4.92, 3.973, 23.295], [6.067, 5.723, 23.723], [1.636, 9.649, 16.297], [6.572, 9.374, 18.154], [7.676, 7.464, 17.869], [7.507, 2.225, 22.201], [3.625, 2.222, 23.664], [3.627, 5.725, 23.666], [0.82, 5.722, 23.72], [10.172, 7.473, 23.3], [1.49, 3.176, 13.89], [9.131, 7.608, 19.513], [3.669, 7.469, 21.709], [5.163, 2.168, 19.9], [10.374, 9.232, 19.936], [8.917, 3.972, 21.718], [7.507, 5.724, 22.203], [6.066, 9.226, 23.722], [4.08, 0.41, 19.623], [4.843, 9.05, 16.789], [3.911, 7.601, 16.725], [2.861, 4.075, 18.164], [7.256, 1.722, 16.333], [1.019, 0.008, 13.732], [3.603, 0.076, 15.842], [9.947, 7.21, 13.865], [9.446, 3.931, 15.012], [0.2, 5.691, 16.65], [9.843, 8.596, 14.95], [9.646, 0.684, 15.791], [0.387, 0.673, 18.271], [7.731, 1.438, 12.717], [0.98, 6.452, 13.983], [3.319, 1.216, 10.684], [0.312, 10.039, 15.208], [10.299, 3.392, 13.577], [7.688, 9.493, 16.324], [7.628, 0.363, 14.061], [8.841, 8.055, 16.352], [10.403, 5.892, 19.537], [2.886, 0.394, 18.026]]}, "structure_after_r2SCAN": {"cell_angstrom": [10.5, 10.5, 29.0], "elements": "O O O Si O O Si O O Si Si Si O O Si Si O Si O Si O Si Si Si O O Si O Si O O O Si Si O O Si O O Si O O Si O O O O O O O O O O Si O Si Si O O Si O O O O O O O O Si O O O O Hf Hf O O O O O O O O Hf Hf O O Hf O O O Hf O O O O Hf Hf O O O O Hf O Hf O O O Hf O Hf Hf O O O O O Hf Hf Hf O O O Hf Hf O O Hf O Hf O O O Hf O Hf O O O O Hf O Hf O Al O O O Sn Al O O O O O Al O Sn Al Al O O Al O O", "tags": "011011110011110001000010000011011101011110111101000011001110011110001010212112212221211212111111112222111222212212111221122122111222221121122211111111111111111111111", "positions_angstrom": [[9.99, 1.163, 5.474], [8.356, 4.282, 10.323], [4.446, 3.214, 13.936], [6.334, 0.602, 7.264], [10.047, 8.413, 9.47], [10.053, 4.538, 12.261], [9.654, 5.218, 16.032], [1.976, 1.401, 11.648], [8.33, 4.993, 7.967], [7.31, 4.896, 9.231], [1.192, 2.768, 8.829], [5.802, 7.61, 9.829], [7.382, 0.747, 11.145], [0.358, 3.156, 10.158], [10.016, 8.405, 7.855], [2.273, 7.023, 7.084], [2.165, 5.665, 6.186], [10.604, 8.424, 10.987], [5.89, 4.426, 8.55], [10.462, 2.546, 6.263], [2.137, 4.033, 8.256], [7.879, 7.685, 6.041], [2.628, 6.239, 14.373], [8.198, 4.75, 6.35], [9.816, 9.944, 7.354], [5.176, 10.099, 6.712], [4.969, 8.501, 6.934], [7.59, 0.715, 6.246], [5.435, 3.29, 12.582], [6.856, 6.394, 9.667], [8.616, 7.689, 7.478], [3.658, 6.191, 13.156], [1.815, 6.3, 10.023], [9.978, 4.443, 10.664], [2.608, 6.528, 8.609], [5.329, 4.767, 11.892], [9.007, 10.452, 6.029], [3.189, 7.398, 15.315], [2.801, 5.314, 10.88], [6.494, 10.355, 10.172], [2.315, 1.597, 8.959], [3.49, 7.952, 6.49], [8.282, 0.592, 15.476], [9.774, 7.673, 12.155], [4.854, 0.026, 10.106], [2.863, 4.876, 15.32], [8.546, 9.016, 5.277], [0.298, 5.669, 9.933], [6.987, 0.029, 8.629], [0.841, 7.789, 7.133], [8.214, 6.169, 5.507], [1.482, 3.083, 5.903], [6.66, 8.785, 10.529], [2.991, 3.403, 14.614], [6.249, 7.796, 6.196], [5.566, 3.624, 7.151], [4.131, 5.834, 11.664], [2.974, 2.299, 15.909], [9.934, 1.784, 12.72], [2.477, 4.132, 6.671], [10.492, 2.224, 7.846], [6.94, 2.87, 12.927], [4.756, 2.325, 11.503], [10.677, 9.995, 11.444], [4.671, 7.124, 10.887], [5.664, 2.043, 7.464], [4.088, 3.887, 6.523], [4.992, 8.235, 8.523], [0.723, 0.714, 12.348], [6.736, 4.058, 6.103], [1.591, 7.722, 10.824], [9.41, 3.754, 5.92], [4.182, 0.685, 21.596], [9.835, 0.797, 19.591], [2.769, 5.942, 22.081], [5.5, 7.319, 17.57], [3.015, 9.413, 19.926], [9.39, 2.443, 23.561], [9.392, 9.439, 23.562], [3.054, 5.945, 19.903], [1.654, 0.692, 21.796], [6.905, 4.194, 21.796], [1.332, 9.443, 23.608], [6.994, 5.948, 18.243], [10.686, 0.692, 23.188], [10.478, 8.424, 17.63], [5.625, 5.976, 19.759], [2.77, 9.442, 22.082], [8.739, 4.852, 17.446], [9.391, 5.944, 23.563], [0.698, 3.961, 17.983], [9.766, 4.267, 19.426], [8.354, 2.758, 19.675], [8.323, 0.639, 18.362], [8.309, 5.92, 19.877], [5.849, 0.682, 17.928], [4.318, 7.596, 19.513], [7.051, 2.311, 18.052], [9.433, 7.686, 21.604], [4.14, 9.44, 23.554], [9.434, 0.687, 21.605], [1.331, 2.443, 23.609], [1.63, 9.488, 18.282], [5.528, 9.274, 19.515], [1.829, 5.707, 17.957], [6.906, 0.694, 21.796], [4.18, 4.189, 21.598], [1.652, 4.192, 21.793], [5.433, 7.692, 23.183], [8.954, 6.551, 15.285], [8.022, 9.443, 22.089], [2.768, 2.443, 22.081], [8.183, 9.229, 19.934], [6.579, 2.442, 23.609], [6.1, 4.174, 17.962], [2.95, 7.731, 17.903], [10.893, 2.532, 19.929], [5.433, 0.691, 23.182], [10.686, 4.191, 23.187], [1.895, 2.451, 18.378], [3.104, 2.379, 19.97], [1.655, 7.691, 21.795], [6.906, 7.694, 21.798], [4.583, 4.158, 19.511], [5.433, 4.192, 23.182], [6.58, 5.942, 23.61], [1.875, 9.843, 16.208], [7.103, 9.55, 18.172], [8.169, 7.633, 17.826], [8.02, 2.443, 22.088], [4.138, 2.44, 23.552], [4.14, 5.943, 23.553], [1.333, 5.941, 23.608], [10.685, 7.691, 23.187], [1.692, 3.162, 13.751], [9.607, 7.771, 19.439], [4.182, 7.688, 21.596], [5.598, 2.382, 19.703], [10.805, 9.445, 19.872], [9.43, 4.19, 21.605], [8.021, 5.943, 22.09], [6.58, 9.444, 23.609], [4.53, 0.622, 19.522], [4.817, 9.54, 16.113], [4.198, 7.94, 16.509], [3.211, 4.143, 18.052], [7.5, 1.835, 16.203], [1.37, 0.162, 13.73], [3.498, 0.429, 15.95], [10.128, 7.225, 13.775], [9.81, 3.996, 15.04], [0.5, 5.977, 16.567], [10.151, 8.635, 14.872], [9.868, 0.754, 15.709], [0.726, 0.804, 18.137], [7.959, 1.474, 12.587], [1.116, 6.385, 13.923], [3.495, 1.325, 10.471], [0.51, 10.128, 15.09], [10.491, 3.431, 13.499], [7.953, 9.575, 16.254], [7.847, 0.423, 13.964], [9.187, 8.144, 16.289], [10.878, 6.104, 19.377], [3.21, 0.668, 17.983]]}, "run_times": ["melt and quench of 2 cells with the learned potential PET-MAD, 64 runs (165 atoms): 2,051 to 6,573 s each on 4 vCPUs (AMD EPYC, Intel Xeon).", "r²SCAN relaxation, 127 runs (165 atoms): 98 to 1,062 s each on 16 vCPUs (AMD EPYC, Intel Xeon).", "HSE06 single point, 3 runs (165 atoms): 389 to 684 s each on 16 vCPUs (AMD EPYC)."]}